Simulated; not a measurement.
{"formula": "NiCoPuO6", "space_group": "P-31c", "property": "relaxed structure and formation energy", "method": {"name": "r²SCAN+U (U = 2.4 eV on Ni, 2.3 eV on Co and 1 eV on Pu)", "program": "dft", "known_error": "On 18 oxides and halides of Np and Pu in our tests, each left out of the fit of its elements' energies, it missed measured formation enthalpies by 0.04 eV per atom on average, but, partly against estimated enthalpies, it put some halides 0.05 to 0.27 too low."}, "notes": ["A learned potential took the relaxation's first steps, and DFT finished it. No distortion of lower symmetry was looked for, except any that an order of spins or orbitals brings, so the crystal may be unstable against one.", "The values with spin–orbit coupling rest on a further run, with no atom moved and the spins started along c. All the others leave it out.", "The hull is built from a list of measured and predicted phases of these elements, in the same method. Most of those were relaxed by a learned potential and then loosely by DFT, which in a few left the potential's cell as it was.", "The energies of the metals with a U, and of O₂, F₂ and Cl₂, each have a shift that is fitted to measured formation enthalpies.", "The density takes Pu's mass number as 244.", "The formation energy is relative to Ni's fitted energy, Co's fitted energy, Pu's fitted energy and O₂'s fitted energy.", "Our list of phases has no other structure of this formula, so none was compared.", "The moments on plutonium are the spins alone, without the orbital moment, which opposes the spin and is usually as large or larger. The real moments on plutonium, and their order, may be quite different, or they may vanish.", "Plutonium has no stable isotope, so this crystal is radioactive.", "The formation energy isn't corrected for spin–orbit coupling.", "In our tests on oxides, the gap in r²SCAN with a U missed measured ones by 0.5 eV on average, and was about as often too wide as too narrow.", "With spin–orbit coupling a gap in r²SCAN+U is usually too narrow, so it needn't be nearer the real one than the gap without.", "r²SCAN+U can choose the wrong magnetic order, or give one to a crystal that really has none."], "caution": "Some of these results are doubtful; see the notes after them.", "structure": {"cell": {"a": 4.994, "c": 8.926}, "sites": [["Ni", "2b", 0, 0, 0], ["Co", "2c", "1/3", "2/3", 0.25], ["Pu", "2d", "2/3", "1/3", 0.25], ["O", "12i", 0.0155, 0.3503, 0.131]], "relaxed_in": "r²SCAN+U (U = 2.4 eV on Ni, 2.3 eV on Co and 1 eV on Pu)", "before_relaxation": {"source": "a calculated one from the Alexandria database", "space_group": "P-31c", "cell": {"a": 5.028, "c": 9.1}, "sites": [["Ni", "2b", 0, 0, 0], ["Co", "2c", "1/3", "2/3", 0.25], ["Pu", "2d", "2/3", "1/3", 0.25], ["O", "12i", 0.0151, 0.3508, 0.1316]]}}, "values": {"formation_energy_eV_per_atom": -1.653, "energy_above_hull_meV_per_atom": 168, "band_gap_eV": 1.19, "gap_is_direct": true, "least_direct_gap_eV": 1.19, "density_g_per_cm3": 7.88, "volume_Å3_per_atom": 10.71, "magnetic_order": "ferromagnetic", "kind_of_order_is_decided_in_this_method": true, "net_moment_μB_per_formula_unit": 3.0, "band_gap_with_spin_orbit_eV": 1.02, "dimensions_of_bonding": 3, "is_polar": false, "nearest_neighbours_Å": {"Co–O": 1.91, "Pu–O": 2.01, "Ni–O": 2.07}, "neighbours": {"Ni": "6 O at 2.07 Å [NiO₆ octahedron]", "Co": "6 O at 1.91 Å [CoO₆ octahedron]", "Pu": "6 O at 2.01 Å [PuO₆ octahedron, angles 82 to 95°]", "O": "1 Co at 1.91 Å, 1 Pu at 2.01 Å and 1 Ni at 2.07 Å"}, "shortest_distances_of_other_pairs_Å": {"Co–Pu": 2.88, "Ni–Co": 3.65, "Ni–Pu": 3.65}, "lowest_mixture_of_other_formulas": [{"formula": "PuO2", "space_group": "Fm-3m", "share_of_atoms": 0.333, "formation_energy_eV_per_atom": -3.613, "structure_is_from": "the Materials Project"}, {"formula": "Co3O4", "space_group": "Fd-3m", "share_of_atoms": 0.259, "formation_energy_eV_per_atom": -1.309, "structure_is_from": "the Materials Project"}, {"formula": "Ni7O8", "space_group": "Fm-3m", "share_of_atoms": 0.238, "formation_energy_eV_per_atom": -1.166, "structure_is_from": "our own calculations"}, {"formula": "O2", "share_of_atoms": 0.169}], "energy_above_that_mixture_meV_per_atom": 168}, "notes_on_the_results": {"notes": ["Through its 6 O, Ni shares corners with 6 Co and 6 Pu. Through its 6 O, Co shares edges with 3 Pu, and corners with 6 Ni. Through its 6 O, Pu shares edges with 3 Co, and corners with 6 Ni.", "The gap depends on the magnetic order: on the k-points of the final runs in r²SCAN+U, an order with opposed spins at +6.0 meV per Ni or Pu atom has a gap about 0.4 eV wider than the given order's.", "Occupations of the d and f shells' natural orbitals, out of 1 for each spin, with U = 2.3 eV on Co and 2.4 eV on Ni and 1 eV on Pu: Ni, majority 1.00, 0.99 × 2, 0.98 × 2 and minority 0.99 × 3, 0.14 × 2; Co, majority 0.98 × 2, 0.97, 0.37 × 2 and minority 0.98 × 3, 0.34 × 2; Pu, majority 0.99, 0.55 × 2, 0.51, 0.23 × 2, 0.22 and minority 0.35 × 3, 0.19 × 2, 0.16, 0.01. These 5f orbitals are found without spin–orbit coupling, which would mix them, so the real states are combinations of them.", "The electrons with a U may settle in several states, and this is the lowest that a search found in this cell.", "The band gap is direct, at Γ. Both edges of the gap belong to the majority spin."]}, "run_times": {"relaxation_and_ground_state": ["The learned potential PET-OMat, first guess at the structure, which DFT may not use (18 atoms): 7 s on 4 vCPUs (AMD EPYC).", "r²SCAN+U single point, 23 runs (18 atoms): from 15 s (48 k-points, light settings) to 7.8 min (75 k-points, spin-polarised) on 4 vCPUs (Intel Xeon), summing to 55 min.", "r²SCAN+U single point, 10 runs (spin-polarised): from 32 s to 3.1 min (both of those: 18 atoms, 320 k-points) on 16 vCPUs, summing to 14 min.", "r²SCAN+U search for the lowest filling of the orbitals, 3 runs (18 atoms, 18 k-points, spin-polarised, light settings): 23 s to 18 min each on 4 vCPUs (Intel Xeon), summing to 22 min.", "r²SCAN+U relaxation, 4 runs (18 atoms, spin-polarised): from 56 s (75 k-points, 5 steps) to 11 min (144 k-points, 7 steps) on 16 vCPUs (Intel Xeon), summing to 25 min.", "r²SCAN+U single point with band energies, 2 runs (18 atoms, 320 k-points, spin-polarised): 32 s (bands at 4 k-points) and 57 s (bands at 55 k-points) on 16 vCPUs (Intel Xeon).", "r²SCAN+U single point with band energies (18 atoms, 48 k-points, bands at 14 k-points, spin-polarised): 52 s on 4 vCPUs (Intel Xeon).", "r²SCAN+U+SOC single point with band energies, 2 runs (18 atoms, 48 k-points): 2.4 min (bands at 14 k-points) and 4.2 min (with a search for the band edges over many further k-points) on 16 vCPUs (Intel Xeon).", "Together these used 18 vCPU-hours."]}}